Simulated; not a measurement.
{"formula": "Ca2AgIn5", "space_group": "Cmcm", "property": "optical response and colour of a metal", "method": {"name": "r²SCAN", "program": "dft", "known_error": "In our tests on 21 metals, its reflectance near 633 nm missed the measured one by 4 percentage points in the median, but by 19 to 28 in copper, TiN and AuAl₂, and in an earlier test by 38 in VN."}, "notes": ["The spectrum is that of independent particles, without local fields or spin–orbit coupling. The free electrons' damping isn't calculated, but taken as 0.1 eV. The transitions between bands are smeared by 0.1 eV, and their lifetimes, which would smooth peaks and dips, are left out.", "A reflectance is a flat surface's at normal incidence, and the colour is that of its mirror reflection in daylight. They and ε are means over polarisations. The film is free-standing and has that mean ε, and the sunlight is AM1.5G. The sphere is far smaller than the wavelength, and a value for a range is a mean over photon energy.", "The lowest plasmon is taken as the first energy at which ε₁ rises through zero with an ε₂ under 2, or under 5 if that zero is sharp. The strongest peak of energy loss can lie far higher. Over 8 eV ε₁ often grazes zero, so the plasmon can be many eV wide, and another zero could have counted. Its energy hasn't been tested against measurement."], "structure": {"cell": {"a": 4.579, "b": 18.208, "c": 10.193}, "sites": [["Ca", "4a", 0, 0, 0], ["Ca", "4c", 0, 0.1886, 0.25], ["Ag", "4c", 0, 0.547, 0.25], ["In", "4c", 0, 0.3995, 0.25], ["In", "8f", 0, 0.1987, 0.6031], ["In", "8f", 0, 0.3625, 0.5375]], "relaxed_in": "r²SCAN", "starting_structure": "a guess, made by putting other elements into a known structure and scaling its cell"}, "values": {"unscreened_plasma_energy_of_free_electrons_eV": 3.58, "least_unscreened_plasma_energy_over_polarisations_eV": 2.41, "polarisation_of_plasmon_and_onset": "along a", "lowest_plasmon_eV": 10.81, "interband_onset_eV": null, "reflectance_percent": {"450 nm": 67, "550 nm": 64, "633 nm": 66, "650 nm": 66}, "permittivity_at_633_nm": {"ε1": -10, "ε2": 29}, "interband_ε2": {"0.5 eV": 45, "0.75 eV": 48, "1 eV": 49, "1.25 eV": 36, "1.5 eV": 39, "2 eV": 27, "3 eV": 13, "5 eV": 3.3}, "plasmonic_quality_−ε1/ε2_at_633_nm": 0.36, "colour_CIELAB": {"L*": 84, "a*": 1, "b*": -2, "C*": 2}, "sunlight_absorbed_by_an_opaque_piece_percent": 35, "daylight_through_a_10_nm_film_percent": 17, "width_of_hyperbolic_range_eV": 0.0, "absorption_of_a_small_sphere_in_water_um2_per_um3": {"400 to 700 nm": 12, "700 to 1350 nm": 3.6}, "mean_interband_ε2_from_800_to_2500_nm": 43}, "ground_state": {"method": "r²SCAN", "program": "dft", "energy_above_hull_meV_per_atom": 94, "magnetic_order": "none"}, "notes_on_the_results": {"notes": ["The free electrons' plasma energy is 3.58 eV (4.3 along a, 2.4 along b and 3.8 along c). The plasmon is given for light polarised along a, where the crystal conducts best. That polarisation's ε₁ first rises through zero at 0.89 eV, but with an ε₂ of 22 that is too damped to count as a plasmon. The lowest zero that is sharp, or has little loss, is the plasmon at 10.81 eV.", "Up to 8 eV, the mean ε₂ of the transitions between bands has a local peak of 54 at 0.9 eV. For light polarised along a, the ε₂ of the transitions between bands is already over 1 at 0.3 eV, the lowest energy that is looked at, so no onset is given. A clear window, in which it stays under 1 just above the plasmon, is looked for only where the plasmon lies under 5 eV.", "At 633 nm, depending on the polarisation, it reflects 62% along a, 65% along b and 71% along c, a contrast of 9 points.", "The absorption of a small sphere of it in water has no strong, clear peak between 0.5 and 5 eV, but rises to 151 μm² per μm³ by 5 eV. The sphere's plasmon needs ε₁ near −3.5 and a small ε₂.", "From 0.97 eV to 1.71 eV, ε₁ is negative for one polarisation and positive for another, and that is the widest of several such stretches. But to count as hyperbolic it has to be larger in size than ε₂ in both, and no such range is 0.05 eV wide. Within that stretch it comes nearest at 1.55 eV, where ε is 6.4 + 35i along a, −0.47 + 39i along b and −8.0 + 43i along c."]}, "run_times": {"this_property": ["r²SCAN single point with independent-particle optics (16 atoms, 160 k-points, 80-point k-mesh for the optics, 243 bands, k·p interpolation between the k-points): 90 s on 16 vCPUs (Intel Xeon)."]}}